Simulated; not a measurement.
{"formula": "Mg4PtGa3", "space_group": "Pmm2", "property": "orbital make-up of the electronic states", "method": {"name": "r²SCAN, with Löwdin's projections of the states", "program": "our DFT code", "known_error": "In our tests on 61 crystals, our DFT code and VASP agreed within 0.05 eV on a centre and 1 point on a share nine times in ten, but another choice of orbitals often changes a share by 10 to 60% of itself, and typically moves a centre by 0.1 eV, or by 0.3 for an early metal's d and 0.7 for a metal's p."}, "notes": ["Our DFT code projects the states on free atoms' orbitals, made orthogonal by Löwdin's method, and our own script averages over energy, so counts and shares are approximate.", "A shell's centre is the mean energy of the middle 80% of its filled states, over all its element's atoms, and its marks are the means around their 10% and 90% points. Its count includes its share of the bonds, so a formally empty shell has one too.", "Energies are from the Fermi level, and states are counted down to −12 eV, or −17 for Ga 4s and Ga 4p. A shell may have gaps between its marks, so its centre is a mean and needn't be a level. Weight in a distant band can pull a mark far out, and the centre too.", "Densities of states are of both spins, and are converged to about 5%, except beside narrow peaks and in dips. Those at the Fermi level are averaged over about 0.1 eV, so beside a steep edge they take in its tail.", "The rest of the states lies in shells that aren't named, such as most elements' outer s, or in no orbital, as between the atoms. Most metals' empty p shells aren't projected on, so their neighbours' counts and shares take in part of that weight.", "These states are calculated without spin–orbit coupling, which would split Pt 5d."], "structure": {"cell": {"a": 3.392, "b": 4.218, "c": 10.277}, "sites": [["Mg", "1a", 0, 0, 0], ["Mg", "1b", 0, 0.5, 0.3337], ["Mg", "1c", 0.5, 0, 0.5255], ["Mg", "1d", 0.5, 0.5, 0.8254], ["Pt", "1a", 0, 0, 0.7377], ["Ga", "1b", 0, 0.5, 0.6031], ["Ga", "1c", 0.5, 0, 0.2477], ["Ga", "1d", 0.5, 0.5, 0.0998]], "relaxed_in": "r²SCAN", "starting_structure": "a calculated one from the Alexandria database"}, "values": {"filled_shells": {"Pt 5d": {"electrons_per_atom": 9.3, "centre_eV": -3.46, "lower_mark_eV": -4.7, "upper_mark_eV": -2.0}, "Ga 4s": {"electrons_per_atom": 1.4, "centre_eV": -6.46, "lower_mark_eV": -9.3, "upper_mark_eV": -1.9}, "Ga 4p": {"electrons_per_atom": 2.9, "centre_eV": -3.09, "lower_mark_eV": -6.9, "upper_mark_eV": -0.6}}, "states_at_the_fermi_level_per_eV_per_atom": 0.31, "mean_states_per_eV_per_atom_in_ranges_from_the_fermi_level": {"−1.5 to 0 eV": 0.37, "−0.3 to 0 eV": 0.31, "0 to 0.3 eV": 0.29, "0 to 1.5 eV": 0.29}, "shares_at_the_fermi_level_percent": {"Ga 4p": 58, "Pt 5d": 8, "Ga 4s": 7, "the rest": 27}, "states_at_the_fermi_level_per_eV_per_atom_of_its_element": {"Pt 5d": 0.2, "Ga 4s": 0.058, "Ga 4p": 0.47}}, "ground_state": {"method": "r²SCAN", "program": "our DFT code", "energy_above_hull_meV_per_atom": 72, "magnetic_order": "none"}, "notes_on_the_results": {"notes": ["Within 1.5 eV of the Fermi level the density of states, per eV and atom and averaged over about 0.1 eV, is highest (0.42) at −0.90 eV. Within 1.5 eV of the Fermi level it is lowest (0.24) at +0.75 eV."]}, "run_times": {"this_property": ["Our DFT code, r²SCAN single point with density of states (8 atoms, 396 k-points, 2,128-point k-mesh for the density of states): 32 s on 16 vCPUs (AMD EPYC)."]}}